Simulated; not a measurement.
{"formula": "C10H10Cl6OZr", "space_group": "P-1", "property": "effective masses", "method": {"name": "r²SCAN+rVV10 without spin–orbit coupling or phonons, as the bare bands' conductivity masses, averaged over each edge's carriers at 300 K", "program": "The DFT code and BoltzTraP2 26.3.1"}, "notes": ["A carrier's mass is the harmonic mean over directions.", "The distance to the next band is the least at one k-point, among the states within 0.1 eV of the edge.", "A density-of-states mass gives the effective density of states at 300 K, and can lie under the conductivity mass where a band isn't parabolic.", "Values are capped at 50 mₑ. A heavier mass is only rough, and the interpolation's noise can make it far too light.", "Coordinates of k are in the reciprocal axes of the conventional cell.", "The remaining notes are on the crystal's structure and ground state.", "In a crystal of molecules, the gap in r²SCAN+rVV10 was typically 35 to 45% narrower than by G₀W₀ in our tests."], "values": {"electron_mass_mₑ": 16, "electron_masses_by_direction_mₑ": {"at 14° from [01−1]": 7.3, "at 19° from the normal to the bc plane": 30, "at 15° from [011]": "over 50"}, "electron_density_of_states_mass_mₑ": 9.5, "effective_density_of_conduction_states_at_300_K_per_cm3": 7.3e+20, "conduction_bottom_at": "zone-boundary point k = (0.5, 0.5, 0.5)", "distance_to_the_next_conduction_band_eV": 0.0, "hole_mass_mₑ": "over 50", "hole_masses_by_direction_mₑ": {"at 10° from [1−10]": "over 50", "at 23° from [11−1]": "over 50", "at 7° from [111]": "over 50"}, "hole_density_of_states_mass_mₑ": 15, "effective_density_of_valence_states_at_300_K_per_cm3": 1.5e+21, "valence_top_at": "zone-boundary point k = (0.5, 0, 0.5)", "distance_to_the_next_valence_band_eV": 0.06}, "structure": {"cell": {"a": 9.188, "b": 9.608, "c": 9.963, "alpha": 65.28, "beta": 74.63, "gamma": 85.19}, "sites": [["Zr", "2i", 0.1698, 0.1587, 0.4218], ["H", "2i", 0.0422, 0.1658, 0.8322], ["H", "2i", 0.105, 0.1791, 0.0557], ["H", "2i", 0.1819, 0.7053, 0.2509], ["H", "2i", 0.1646, 0.4686, 0.7366], ["H", "2i", 0.2701, 0.6375, 0.6145], ["H", "2i", 0.3147, 0.4184, 0.9132], ["H", "2i", 0.352, 0.5684, 0.1143], ["H", "2i", 0.4174, 0.5907, 0.7921], ["H", "2i", 0.3957, 0.9176, 0.1987], ["H", "2i", 0.4946, 0.9087, 0.3365], ["C", "2i", 0.0061, 0.2328, 0.018], ["C", "2i", 0.0294, 0.774, 0.1054], ["C", "2i", 0.0803, 0.6641, 0.7763], ["C", "2i", 0.0899, 0.6867, 0.9068], ["C", "2i", 0.1574, 0.7009, 0.1522], ["C", "2i", 0.2086, 0.5726, 0.7334], ["C", "2i", 0.2196, 0.6153, 0.9513], ["C", "2i", 0.2535, 0.6224, 0.0761], ["C", "2i", 0.3029, 0.541, 0.8486], ["C", "2i", 0.4896, 0.8709, 0.2492], ["O", "2i", 0.0215, 0.2875, 0.2932], ["Cl", "2i", 0.0815, 0.9386, 0.3635], ["Cl", "2i", 0.204, 0.3537, 0.4982], ["Cl", "2i", 0.302, 0.964, 0.5859], ["Cl", "2i", 0.3418, 0.0629, 0.8989], ["Cl", "2i", 0.3722, 0.2257, 0.1959], ["Cl", "2i", 0.4675, 0.6677, 0.3356]], "relaxed_in": "r²SCAN+rVV10", "starting_structure": "a measured one from the Crystallography Open Database"}, "ground_state": {"method": "r²SCAN+rVV10", "program": "dft", "energy_above_hull_meV_per_atom": 117, "magnetic_order": "none"}, "notes_on_the_results": {"notes": ["Electrons, whose edge lies at the zone-boundary point k = (0.5, 0.5, 0.5): 7.33 mₑ at 14° from [01−1], 29.7 at 19° from the normal to the bc plane and 79 at 15° from [011], with a harmonic mean of 16.4. Their density-of-states mass, with all bands and valleys, is 9.46 mₑ. At the edge's own wavevector, the next band lies 0.14 eV higher. Among the states within 0.1 eV of the edge, that vertical distance falls to zero.", "Holes, whose edge lies at the zone-boundary point k = (0.5, 0, 0.5): 56 mₑ at 10° from [1−10], 170 at 23° from [11−1] and 270 at 7° from [111], with a harmonic mean of 110. Their density-of-states mass, with all bands and valleys, is 15.2 mₑ. At the edge's own wavevector, the next band lies 0.12 eV lower. Among the states within 0.1 eV of the edge, that vertical distance falls to about 0.06 eV."], "on_the_method": {"known_error": "We have no test on crystals of molecules or on bands as narrow as its electrons' and holes', whose masses depend strongly on the functional, and whose real carriers often hop as small polarons."}}, "run_times": {"this_property": ["r²SCAN+rVV10 single point with band energies, 4 runs (56 atoms, 18 k-points): from 17 s (bands at 42 k-points) to 81 s (bands at 320 k-points) on 16 vCPUs, summing to 3.3 min.", "BoltzTraP2, band interpolation and Boltzmann transport (56 atoms, 7 bands, 155 irreducible k-points): 3 s on 4 vCPUs (AMD EPYC).", "Together these used 53 vCPU-minutes."]}}